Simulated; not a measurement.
{"fragment": "SiH3Br", "formula": "SiH3Br", "face": "Mo₃Si(110)", "about": "Part of a network of reactions for the thermal atomic layer deposition of Mo3Si on itself. The slab was cut from the crystal at rev-vdW-DF2's lattice (a = 4.891 Å), and is 6.7 Å thick, with its lowest 44% of atoms held and Si outermost. In rev-vdW-DF2 it had the lowest surface energy of 15 endings of 5 low-index faces that aren't polar, each in its smallest cell, at chemical potentials midway between those of the film's equilibria with its two neighbouring solids. In rev-vdW-DF2's tests of this slab with Cl, CO and an adatom, a finer k-mesh than the energies' moved an energy of adsorption by up to 0.008 eV (0.5%), a wider cell (where the site was the same) by 0.005 eV (0.3%), and more held layers by 0.05 eV (3.1%), where the percentages are of those energies' mean size.", "method": "Plane-wave PAW DFT. rev-vdW-DF2 made the structures and vibrations, from starts that learned potentials proposed, and r²SCAN+rVV10, optB88-vdW and RPBE are single points on those structures. optB88-vdW is close kin to rev-vdW-DF2, so their agreement shows little, and RPBE has no dispersion, so it binds large fragments too weakly. A star marks what is adsorbed. Each fragment is alone in its cell on a clean face, where a film that grows is crowded and rough. Energies are electronic, with no zero-point energy unless they say so. The slab is Mo48Si24, with its lowest 32 atoms held, in a cell of 1.35 nm² by 22.5 Å, with a dipole correction. Its k-mesh is 2×2 shifted for structures and 3×3 shifted for energies, which are extrapolated from a Gaussian smearing of 0.2 eV. Each energy had a search for lower electronic states. rev-vdW-DF2's also tested for a magnet, and the other methods have spin only where it found one. Free molecules and solids were relaxed in rev-vdW-DF2 too, in cells and meshes of their own, and each method has one cutoff for them and the slab. Atoms count as bonded within 1.22 times the sum of their covalent radii plus 0.1 Å, and hollows of different stacking aren't told apart. Wavenumbers are with the slab held still, so by the reduced mass the stretch of a bond to one of its atoms is too low, by up to about half where that atom is much the lighter.", "search": "The learned potential PET-MAD relaxed 40 starts, which were made by bringing the free molecule down onto the face, and as that could put its centre on the slab, 24 more that were docked. It then tried 16 changes to the lowest. Another learned potential relaxed 96 more starts. DFT relaxed 3 of the proposed structures.", "known_errors": ["Against 9 binding energies of H, O and small molecules on Ru, Rh and Ir, derived from measurements, the mean absolute error was 0.33 eV (29% of the mean size) in rev-vdW-DF2, 0.49 (43%) in r²SCAN+rVV10, 0.33 (29%) in optB88-vdW and 0.29 (25%) in RPBE. In rev-vdW-DF2, all of them were too strong. RPBE's error is mostly that of NH₃ and two alkanes, which it binds too weakly or not at all. In rev-vdW-DF2, 7 differences between them of over 0.2 eV (0.61 on average) were 25% off, and 100% had the right sign. So rev-vdW-DF2 missed our pass mark (0.2 eV and 25%, with differences under 50% off and 85% right in sign). Trends between faces are barely tested. No measured case had a halogen, a precursor or a large ligand, or was on Mo or a compound.", "A random 75 early fragments were searched again, about three times as hard and from another seed. In rev-vdW-DF2 that found a state over 0.1 eV lower (3% of a mean formation energy) in 6 of them, by at most 0.8 eV. The larger ones among them had had about 50 to 65 starts on PET-MAD, where later ones have 112."], "first_starts_that_became_something_else_on_PET-MAD": {"SiH2Br* + H*": 5}, "adsorption_energy_eV": {"reaction": "SiH3Br(g) → SiH3Br*", "rev-vdW-DF2": -1.63, "r²SCAN+rVV10": -1.75, "optB88-vdW": -1.5, "RPBE": -0.92, "range": "0.83 eV, 57% of their mean size (0.25 eV without RPBE)", "signs": "agree"}, "formation_energy_eV": {"reaction": "SiH4(g) + HBr(g) → SiH3Br* + H2(g)", "rev-vdW-DF2": -2.37, "r²SCAN+rVV10": -2.52, "optB88-vdW": -2.26, "RPBE": -1.6, "range": "0.92 eV, 42% of their mean size (0.26 eV without RPBE)", "signs": "agree"}, "desorption": {"about": "Whole, by detailed balance with an ideal gas, assuming that every collision sticks with no barrier, on 15 sites a nm². It may react sooner. The adsorbate's atoms vibrate harmonically on a rigid slab, with imaginary modes and those under 50 cm⁻¹ raised to that, which understates the entropy of what is loosely bound.", "°C": [200, 300, 400], "rev-vdW-DF2_zero_point_change_on_adsorbing_eV": 0.01, "free_energy_of_adsorption_at_10_Pa_eV": {"rev-vdW-DF2": [-0.37, -0.11, 0.14], "r²SCAN+rVV10": [-0.49, -0.23, 0.03], "optB88-vdW": [-0.24, 0.02, 0.28], "RPBE": [0.34, 0.6, 0.85]}, "log10_rate_constant_per_s": {"rev-vdW-DF2": [-0.1, 2.8, 4.9], "r²SCAN+rVV10": [-1.3, 1.8, 4.0], "optB88-vdW": [1.4, 4.0, 5.9], "RPBE": [7.5, 9.1, 10.2], "range": [8.8, 7.3, 6.2], "range_without_RPBE": [2.7, 2.2, 1.9]}}, "in_rev-vdW-DF2": {"bonded": "Si to 2 Mo and 2 Si; H to 1 Mo (×2)", "bonds_to_the_slab_Å": {"Si1–Mo(s)": [2.6, 2.6], "Si1–Si(s)": [2.7, 2.75], "H2–Mo(s)": [1.83], "H4–Mo(s)": [1.82]}, "own_bonds_Å": {"Si1–H2": 1.7, "Si1–H3": 1.49, "Si1–H4": 1.71, "Si1–Br5": 2.33}, "bader_charge_e": -0.44, "bader_charges_e": {"Si1": 1.82, "H2": -0.51, "H3": -0.62, "H4": -0.51, "Br5": -0.62}, "work_function_eV": {"clean": 4.7, "with_it": 4.88}, "d_band_centre_of_the_bonded_atoms_when_clean_eV": -0.28, "largest_move_of_a_slab_atom_Å": 0.16, "wavenumbers_cm-1": "39 46 101 194 263 350 548 615 707 733 1094 1147 1506 1534 2136", "structure_Å": "Si1 0.00 0.00 1.65; H2 0.55 -1.59 1.39; H3 -1.03 -0.28 2.70; H4 -0.51 1.60 1.37; Br5 1.80 0.55 3.02; Mo(s) 0.44 -1.49 -0.43; Mo(s) -0.37 1.49 -0.44; Si(s) -2.00 -0.67 -0.04; Si(s) 2.06 0.65 -0.05"}, "doubts": ["Some of these results are doubtful; see the notes after them."], "notes_on_the_results": {"doubts": ["In DFT 1 of its 3 starts didn't stay whole, and the lowest of those became SiH2Br* + H*, so this minimum may be a high and short-lived one, whose energy is no guide to how strongly the face binds it."]}, "run_times": ["a search for a fragment's poses with the learned potential PET-MAD (77 atoms): 320 s on 16 vCPUs (AMD EPYC).", "relaxations with a learned potential, and not DFT (77 atoms): 11 s on one shared H100.", "rev-vdW-DF2 relaxation of a slab, 4 runs (72 to 77 atoms): 31 to 175 s each on 16 vCPUs (AMD EPYC).", "rev-vdW-DF2 single point on a slab, with a search for lower electronic states, 3 runs (72 to 77 atoms): 19 to 396 s each on 16 vCPUs (AMD EPYC).", "r²SCAN+rVV10 single point on a slab, with a search for lower electronic states, 2 runs (72 to 77 atoms): 95 to 165 s each on 16 vCPUs (AMD EPYC).", "optB88-vdW single point on a slab, with a search for lower electronic states, 2 runs (72 to 77 atoms): 30 to 53 s each on 16 vCPUs (AMD EPYC).", "RPBE single point on a slab, with a search for lower electronic states, 2 runs (72 to 77 atoms): 39 to 110 s each on 16 vCPUs (AMD EPYC, Intel Xeon).", "rev-vdW-DF2 force constants of an adsorbate by finite differences in the DFT code (77 atoms): 463 s on 16 vCPUs (AMD EPYC)."]}